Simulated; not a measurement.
{"formula": "TaVO5", "space_group": "P2_1/c", "property": "point defect", "of": {"defect": "Co on Ta's site", "site": ["Ta", "4e", 0.0587, 0.2472, 0.3578]}, "method": {"name": "HSE06 supercell at one k-point, with the atoms held where r²SCAN left them after a search in PBEsol, and corrected for its size", "program": "VASP 6.6.1, with our DFT code for the band gap and the permittivities, and pydefect 0.10.1 for the correction", "known_error": "Twelve levels of V to Ni in five semiconductors, none an oxide or halide, lay 0.2 eV too near the valence band on average and up to 0.75."}, "notes": ["Where Co has a partly filled d or f shell, its levels are less sure, since its structures and spins come from semilocal functionals, and a hybrid too can misplace such a shell.", "Only the nearest neighbours are listed, so longer bonds may be left out.", "In such a compound of Ta and V, HSE06's gap may be too wide as well as too narrow, and the levels' depths err with it.", "The remaining notes are on the crystal's structure and ground state.", "In our tests on thirteen oxides of pentavalent V, the gap in r²SCAN was from 13% narrower than the measured one to 30% wider, and more often wider."], "caution": "Some of these results are doubtful; see the notes after them.", "structure": {"cell": {"a": 13.778, "b": 5.53, "c": 13.901, "beta": 120.34}, "sites": [["Ta", "4e", 0.0587, 0.2472, 0.3578], ["Ta", "4e", 0.4413, 0.7486, 0.7991], ["V", "4e", 0.1544, 0.7406, 0.562], ["V", "4e", 0.3457, 0.2424, 0.9076], ["O", "4e", 0.0054, 0.5197, 0.2604], ["O", "4e", 0.0768, 0.7452, 0.1268], ["O", "4e", 0.1194, 0.5251, 0.9724], ["O", "4e", 0.128, 0.0237, 0.9925], ["O", "4e", 0.2045, 0.248, 0.3654], ["O", "4e", 0.2953, 0.7425, 0.1611], ["O", "4e", 0.3749, 0.522, 0.3669], ["O", "4e", 0.378, 0.0234, 0.3509], ["O", "4e", 0.423, 0.2371, 0.5499], ["O", "4e", 0.4971, 0.0192, 0.757]], "relaxed_in": "r²SCAN", "starting_structure": "a calculated one from the Materials Project"}, "values": {"host_band_gap_eV": 3.6, "stable_charges": [3, -2, -3], "transition_levels": [{"charges": "+3/-2", "above_valence_band_eV": 1.12, "below_conduction_band_eV": 2.48}, {"charges": "-2/-3", "above_valence_band_eV": 2.25, "below_conduction_band_eV": 1.36}]}, "ground_state": {"method": "r²SCAN", "program": "our DFT code", "energy_above_hull_meV_per_atom": 0, "magnetic_order": "none"}, "notes_on_the_results": {"notes": ["Charges from +4 to −4 were calculated, in a supercell of 112 atoms whose images lie 11.1 Å apart. There, at one mean-value k-point, away from Γ, VASP relaxed 45 defect structures with PBEsol, and then, with r²SCAN, the best at each charge that the defect held. A relaxation stops, often at its first step in the second functional, once it is predicted to gain under 4 meV more in the first or 8 meV in the second, and that gain is counted. One that runs out of steps may have up to 50 meV left. The size correction (after Kumagai and Oba) uses a static permittivity of 25 to 44 by axis. Of two sites it is on the one that is lowest at a charge of −2, by 0.00 eV in PBEsol. Its other charges were started only there, and on another site its levels may differ.", "VASP then ran HSE06 on eight of the defect's structures and on the perfect cell, with the atoms held. Those are the states that were stable in r²SCAN or might become so, with any other spin that lay lowest in PBEsol but that neither of the two could hold, and the hybrid hasn't tested any other charge. The valence-band top is the perfect cell's highest level, moved by r²SCAN's step from its k-point to the true top, and the gap of 3.6 eV is HSE06's by our DFT code. These values leave out spin–orbit coupling, which hardly changes the ground state's gap.", "As the Fermi level rises through the gap, the defect's charge goes from +3 to −2, then −3. (+3/−2) lies 1.12 eV above the valence-band top and 2.48 eV below the conduction-band bottom. It takes more than one electron at once (negative U), and there the charge +2 lies 1.10 eV higher, +1 lies 1.15 eV higher, 0 lies 0.93 eV higher and −1 lies 0.22 eV higher. (−2/−3) lies 2.25 eV above the valence-band top and 1.36 eV below the conduction-band bottom.", "Counting from the valence-band top, the study from r²SCAN's energies, in the same gap, has (+3/−1) at 1.19 eV; (−1/−2) at 1.43 eV; (−2/−3) at 2.87 eV.", "At a charge of −2, it has 6 O at 1.85 to 1.89 Å, where Ta had 6 O at 1.90 to 2.05 Å. At a charge of −3, with three unpaired electrons and 90% of the atoms' spin on one Co, it has 6 O at 1.93 to 2.03 Å, where Ta had 6 O at 1.90 to 2.05 Å. At a charge of +3, with five unpaired electrons and 51% of the atoms' spin on one Co, it has 5 O at 1.73 to 2.06 Å, where Ta had 6 O at 1.90 to 2.05 Å (of which 1 O is now 2.52 Å away), and lies 0.7 Å off the site, and one O atom has moved 1.6 Å off its site, and two O have formed a bond of 1.27 Å.", "At a charge of +3, HSE06 leaves a force of 2.4 eV/Å, net of any in the perfect cell, on an atom, so that state might gain up to some tenths of an eV by relaxing.", "These further numbers aren't settled. A state at a charge of +4 isn't counted, since a carrier is held only weakly or loosely, and a distortion that wasn't calculated might trap it. If it is counted, then by HSE06's own states, at +4, +3, +2, +1, 0, −1, −2 and −3, the uncounted state at a charge of +4 misses being stable by 2.43 eV."]}, "run_times": {"this_property": ["Our DFT code, HSE06 single point (56 atoms, 8 k-points): 3.6 min on 32 vCPUs (AMD EPYC).", "Our DFT code, r²SCAN single point with band energies (56 atoms, 30 k-points, bands at 4 k-points): 22 s on 16 vCPUs (AMD EPYC).", "Our DFT code, r²SCAN DFPT Γ-point phonons, permittivity and Born charges with their ground state (56 atoms, 16 k-points, further k-points of its own for the field's response): 8.1 min on 16 vCPUs (AMD EPYC).", "pydefect, finite-size charge corrections, 59 runs: 2 to 6 s each on 4 vCPUs, summing to 2.8 min.", "Its runs, timed or not, include those on the perfect crystal, and the semilocal search for the defect's structures."]}}